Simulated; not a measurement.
{"formula": "AuV2S4", "space_group": "Imm2", "property": "refractive index and optical absorption", "method": {"name": "r²SCAN by independent particles, moved to HSE06's gap, without excitons, local fields, phonons or spin–orbit coupling", "program": "dft", "known_error": "We have no test on magnets, and in our tests on 54 other crystals with direct gaps over 1.2 eV, it missed the refractive index measured below the gap by 3% on average."}, "notes": ["HSE06 can open a false gap in a magnetic chalcogenide, pnictide or intermetallic compound of V, Cr, Fe, Co or Ni that is really a metal, or make a real gap far too wide: in one of our tests three times the measured one.", "The onsets share the error of HSE06's gap. In our tests on 44 magnetic insulators of 3d metals, HSE06 missed the measured gap, mostly an edge of absorption, by 0.7 eV on average, and was usually too wide.", "The remaining notes are on the crystal's structure and ground state.", "r²SCAN can choose the wrong magnetic order, or give one to a crystal that really has none."], "caution": "Some of these results are doubtful; see the notes after them.", "structure": {"cell": {"a": 3.229, "b": 14.921, "c": 5.631}, "sites": [["Au", "2a", 0, 0, 0], ["V", "4d", 0, 0.2499, 0.3329], ["S", "4d", 0, 0.1535, 1.0008], ["S", "4d", 0, 0.3463, 1.0007]], "relaxed_in": "r²SCAN", "starting_structure": "a calculated one, made by putting other elements into a structure from the Materials Project or the Crystallography Open Database and relaxing it with the learned potential PET-OMat"}, "values": {"refractive_index_at_long_wavelengths": 3.44, "electronic_permittivity": 11.9, "refractive_index_at_589_nm": 3.15, "refractive_index_at_589_nm_by_polarisation": {"along a": 3.01, "along b": 3.35, "along c": 3.18}, "birefringence_at_long_wavelengths": 0.539, "birefringence_at_589_nm": 0.345, "abbe_number": null, "onset_of_direct_absorption_at_1_per_μm_eV": 1.28, "onset_above_band_gap_eV": 0.45, "onset_of_direct_absorption_at_10_per_μm_eV": 1.35, "direct_absorption_at_589_nm_per_μm": 19, "efficiency_of_an_ideal_solar_cell_0.5_μm_thick_by_direct_absorption_percent": 17.7}, "ground_state": {"method": "r²SCAN", "program": "dft", "energy_above_hull_meV_per_atom": 27, "magnetic_order": "antiferromagnetic"}, "notes_on_the_results": {"notes": ["Every transition is moved up by 0.76 eV, which makes the least direct gap 1.21 eV, as in HSE06. The band gap in HSE06 is 0.83 eV, and without phonons nothing is absorbed between the two.", "The transition across r²SCAN's least direct gap is forbidden or nearly so: its Kane energy 2|p|²/m is under 0.01 eV. The first transition at that point whose mean Kane energy is 1 eV or more lies 2.74 eV higher.", "The polarisations' onsets lie close together: their spread, from where one reaches 1 per μm to where all do, is 0.05 eV.", "Up to 8 eV, the mean ε₂, smoothed, has peaks of 9.8 at 1.4 eV, 8.6 at 1.8 eV, 9.3 at 2.7 eV and 13 at 4.6 eV.", "Light of 589 nm lies above the direct gap, so the index there is the real part of a complex one, which we haven't tested and which can change fast with the wavelength. The mean index rises by 0.6837 from 656 to 486 nm, for an Abbe number of 3.1, which doesn't count, since the crystal absorbs at or near those wavelengths.", "Sunlight (AM1.5G) offers 52.7 mA/cm² above the band gap of 0.83 eV, of which a film 500 nm thick on a mirror, with no reflection at its front, absorbs 35.7 by direct transitions. With only the radiative loss of a perfect absorber with that gap, a film's efficiency would be 17.7%. With so indirect a gap a real film also absorbs with a phonon's help, as silicon does, and could be far more efficient. That is as uncertain as the absorption near the edge.", "The shift exceeds the gap that it corrects, so the strength of the absorption near the edge is uncertain. Where that absorption is strong, the index is uncertain too, even at long wavelengths. In a magnet one shift for all transitions is crude, and those within an ion's own shell, which colour many such crystals, are missing. Its magnetic order, with its orbitals, has less symmetry than the given structure, and so adds to any difference between polarisations. Domains, or warmth, would average that part out. If p, d or f levels of Au form a band edge, spin–orbit coupling mixes them, which can brighten a weak or forbidden transition, though not one that parity forbids.", "The remaining notes are on the crystal's structure and ground state.", "In its magnetic order, a distortion shifts atoms by up to 0.02 Å, which is averaged out in the structure that is given.", "The ground state's band edges weren't searched for again with spin–orbit coupling, so its gap with that may be too wide.", "Calculated moments can open a gap as narrow as this crystal's in one that is really a metal, as r²SCAN's do in TaSe₂, though a real gap may also be wider."]}, "run_times": {"this_property": ["HSE06 single point with band energies (28 atoms, 24 k-points, bands at 10 k-points, spin-polarised): 3.6 min on 32 vCPUs (AMD EPYC).", "PBEsol+U single point, 4 runs (28 atoms, 6 k-points, spin-polarised): 28 to 53 s each on 4 vCPUs (AMD EPYC), summing to 2.7 min.", "PBEsol+U search for the lowest filling of the orbitals (28 atoms, 6 k-points, spin-polarised, light settings): 12 min on 4 vCPUs (AMD EPYC).", "HSE06 single point with band energies (28 atoms, 24 k-points, bands at 10 k-points, spin-polarised): 51 min on 32 vCPUs (AMD EPYC).", "r²SCAN single point with independent-particle optics, 2 runs (28 atoms, 240 k-points, spin-polarised): 3.4 min (1 k-point for the optics, 74 empty bands) and 99 min (145 empty bands) on 16 vCPUs (AMD EPYC).", "Together these used 57 vCPU-hours."]}}